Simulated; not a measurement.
{"formula": "Fe3Pd12Ag", "space_group": "P4/mmm", "property": "plasma frequency and Fermi velocity", "method": {"name": "r²SCAN", "program": "The DFT code and BoltzTraP2 26.3.1", "known_error": "In our tests on 28 metals, its plasma frequencies missed the measured ones by 13% in the median and were mostly too high, most of all in the magnets Fe and FeSn, at 1.7 and 2.6 times the measured."}, "notes": ["BoltzTraP2 interpolated the bands from 1467 irreducible k-points. The sums over the Fermi surface are at 300 K, without spin–orbit coupling. The plasma frequency is Drude's, unscreened. All electrons are taken to have one mean free path λ, which isn't calculated. Correlations that make electrons heavier are left out.", "These are the figures of the magnetic order that is given, and can change much with that order.", "The remaining notes are on the crystal's structure and ground state.", "r²SCAN puts the magnetic metals Cr, Fe and Co too low in energy beside many of their compounds, so one that has been made can seem unstable, most of all where that element is among its competing phases.", "r²SCAN can give a metal moments that are too large, or that the real one lacks, and can choose the wrong order."], "values": {"plasma_frequency_eV": 5.3, "rms_fermi_velocity_1e5_m_per_s": 4.9, "resistivity_times_mean_free_path_1e-16_ohm_m2": 11.6, "lowest_plasma_frequency_eV": 5.14, "highest_plasma_frequency_eV": 5.37, "resistivity_times_mean_free_path_along_best_axis_1e-16_ohm_m2": 10.6, "resistivity_times_mean_free_path_along_worst_axis_1e-16_ohm_m2": 14.0, "spin_polarisation_of_current_percent": 56}, "structure": {"cell": {"a": 3.885, "c": 15.534}, "sites": [["Fe", "1a", 0, 0, 0], ["Fe", "2g", 0, 0, 0.2494], ["Pd", "1c", 0.5, 0.5, 0], ["Pd", "1d", 0.5, 0.5, 0.5], ["Pd", "2h", 0.5, 0.5, 0.2453], ["Pd", "4i", 0, 0.5, 0.1228], ["Pd", "4i", 0, 0.5, 0.3671], ["Ag", "1b", 0, 0, 0.5]], "relaxed_in": "r²SCAN", "starting_structure": "a calculated one from the Alexandria database"}, "ground_state": {"method": "r²SCAN", "program": "dft", "energy_above_hull_meV_per_atom": 16, "magnetic_order": "ferromagnetic"}, "notes_on_the_results": {"notes": ["The plasma frequency is 5.37 eV in the ab plane and 5.14 along c, with a root mean square of 5.30.", "The resistivity times λ is 10.6 × 10⁻¹⁶ Ω m² in the ab plane and 14.0 along c, with a harmonic mean of 11.6.", "The mean plasma frequency is 4.67 eV for the majority spin and 2.50 eV for the minority spin, which add in squares. In these sums the two spins have 0.14 and 0.52 states per eV and atom, with root-mean-square velocities of 9.36 and 2.60 × 10⁵ m/s. With one relaxation time, the current's spin polarisation is 56%, in favour of the majority spin."]}, "run_times": {"this_property": ["r²SCAN single point with band energies, 20 runs (16 atoms, 1,152 k-points, spin-polarised): from 62 s (bands at 199 k-points) to 3.2 min (bands at 245 k-points) on 16 vCPUs, summing to 42 min.", "BoltzTraP2, band interpolation and Boltzmann transport, 5 runs (16 atoms, 29 bands): from 18 s (44 irreducible k-points) to 72 s (1,467 irreducible k-points) on 4 vCPUs (AMD EPYC), summing to 3.5 min.", "Together these used 12 vCPU-hours."]}}